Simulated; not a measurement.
{"formula": "Ba6InN", "space_group": "C2/m", "property": "plasma frequency and Fermi velocity", "method": {"name": "r²SCAN+rVV10", "program": "The DFT code and BoltzTraP2 26.3.1", "known_error": "In our tests on 28 metals, its plasma frequencies missed the measured ones by 13% in the median and were mostly too high, most of all in the magnets Fe and FeSn, at 1.7 and 2.6 times the measured."}, "notes": ["BoltzTraP2 interpolated the bands from 11105 irreducible k-points. The sums over the Fermi surface are at 300 K, without spin–orbit coupling. The plasma frequency is Drude's, unscreened. All electrons are taken to have one mean free path λ, which isn't calculated. Correlations that make electrons heavier are left out.", "These are the figures of the magnetic order that is given, and can change much with that order.", "The remaining notes are on the crystal's structure and ground state.", "r²SCAN+rVV10 can give a metal moments that are too large, or that the real one lacks, and can choose the wrong order."], "caution": "The crystal's structure or ground state is in some doubt; see the notes after the results.", "values": {"plasma_frequency_eV": 1.29, "rms_fermi_velocity_1e5_m_per_s": 2.21, "resistivity_times_mean_free_path_1e-16_ohm_m2": 71.9, "lowest_plasma_frequency_eV": 1.04, "highest_plasma_frequency_eV": 1.47, "resistivity_times_mean_free_path_along_best_axis_1e-16_ohm_m2": 54.7, "resistivity_times_mean_free_path_along_worst_axis_1e-16_ohm_m2": 98.2, "spin_polarisation_of_current_percent": 94}, "structure": {"cell": {"a": 9.111, "b": 10.909, "c": 7.079, "beta": 106.38}, "sites": [["Ba", "4i", 0.2189, 0, 0.5663], ["Ba", "8j", 0.11, 0.3301, 0.7808], ["In", "2a", 0, 0, 0], ["N", "2d", 0, 0.5, 0.5]], "relaxed_in": "r²SCAN+rVV10", "starting_structure": "a calculated one from the Alexandria database"}, "ground_state": {"method": "r²SCAN+rVV10", "program": "dft", "energy_above_hull_meV_per_atom": 55, "magnetic_order": "ferromagnetic", "kind_of_order_is_decided_in_this_method": false}, "notes_on_the_results": {"notes": ["The plasma frequency is 1.47 eV at 4° from c, 1.32 at 4° from the normal to the bc plane and 1.04 along b, with a root mean square of 1.29.", "The resistivity times λ is 54.7 × 10⁻¹⁶ Ω m² at 13° from c, 75.3 at 13° from the normal to the bc plane and 98.2 along b, with a harmonic mean of 71.9.", "The mean plasma frequency is 1.27 eV for the majority spin and 0.23 eV for the minority spin, which add in squares. In these sums the two spins have 0.52 and 0.03 states per eV and atom, with root-mean-square velocities of 2.24 and 1.60 × 10⁵ m/s. With one relaxation time, the current's spin polarisation is 94%, in favour of the majority spin.", "The remaining notes are on the crystal's structure and ground state.", "The crystal's structure is within 0.1 Å of space group R-3m.", "The crystal's strongest bonds, judged by their lengths, formed layers before its relaxation, and now form a three-dimensional network.", "The magnetic order is undecided, since a rougher run with opposed spins, which are slight within the atomic spheres, ended near or below parallel spins and wasn't followed up."]}, "run_times": {"this_property": ["r²SCAN+rVV10 single point with band energies, 23 runs (8 atoms, 270 k-points, spin-polarised): from 56 s (bands at 185 k-points) to 4.1 min (bands at 1,046 k-points) on 16 vCPUs (Intel Xeon), summing to 49 min.", "BoltzTraP2, band interpolation and Boltzmann transport, 4 runs (8 atoms, 10 bands): from 3 s (78 irreducible k-points) to 11 s (1,370 irreducible k-points) on 4 vCPUs (AMD EPYC), summing to 21 s.", "BoltzTraP2, band interpolation and Boltzmann transport, 2 runs (8 atoms, 10 bands): 39 s (4,181 irreducible k-points) and 5.7 min (11,105 irreducible k-points) on 32 vCPUs.", "Together these used 16 vCPU-hours."]}}